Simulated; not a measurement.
{"formula": "LiMnTiO4", "space_group": "C2/c", "property": "relaxed structure and formation energy", "method": {"name": "r²SCAN+U (U = 1.7 eV on Mn and 1.4 eV on Ti)", "program": "dft", "known_error": "On oxides and halides with a U in our tests, it missed measured formation enthalpies by 0.03 eV per atom and volumes by 1% on average. Its competing phases and elements may have used any of our builds. Put on one zero, their energies agreed within 0.13 meV per atom in nine of ten, but about one magnetic run in fifty ended in another state."}, "notes": ["A learned potential took the relaxation's first steps, and DFT finished it. No distortion of lower symmetry was looked for, except any that an order of spins or orbitals brings, so the crystal may be unstable against one.", "The hull is built from a list of measured and predicted phases of these elements, in the same method. Most of those were relaxed by a learned potential and then loosely by DFT, which in a few left the potential's cell as it was.", "The energies of the metals with a U, and of O₂, F₂ and Cl₂, each have a shift that is fitted to measured formation enthalpies.", "A label such as O1 counts that element's sites, in the structure's order.", "The formation energy is relative to bcc Li, Mn's fitted energy, Ti's fitted energy and O₂'s fitted energy.", "The relaxed crystal is itself among the listed phases, one from the Materials Project.", "In our tests on oxides, the gap in r²SCAN with a U missed measured ones by 0.5 eV on average, and was about as often too wide as too narrow.", "r²SCAN+U can choose the wrong magnetic order, or give one to a crystal that really has none.", "With a U, an order of the d orbitals can distort a crystal far more than it really does."], "caution": "Some of these results are doubtful; see the notes after them.", "structure": {"cell": {"a": 8.198, "b": 8.232, "c": 5.969, "beta": 132.54}, "sites": [["Li", "4e", 0, 0.3744, 0.25], ["Mn", "4c", 0.25, 0.25, 0], ["Ti", "4a", 0, 0, 0], ["O", "8f", 0.0186, 0.2338, 0.002], ["O", "8f", 0.2189, 0.0113, 0.9567]], "relaxed_in": "r²SCAN+U (U = 1.7 eV on Mn and 1.4 eV on Ti)", "before_relaxation": {"source": "a calculated one from the Materials Project", "space_group": "Imma", "cell": {"a": 6.047, "b": 6.174, "c": 8.203}, "sites": [["Li", "4e", 0, 0.25, 0.6248], ["Mn", "4a", 0, 0, 0], ["Ti", "4c", 0.25, 0.25, 0.25], ["O", "8h", 0, 0.0317, 0.2366], ["O", "8i", 0.2346, 0.25, 0.0159]]}}, "values": {"formation_energy_eV_per_atom": -2.639, "energy_above_hull_meV_per_atom": 27, "band_gap_eV": 1.49, "gap_is_direct": false, "least_direct_gap_eV": 1.5, "density_g_per_cm3": 3.89, "volume_Å3_per_atom": 10.6, "magnetic_order": "antiferromagnetic", "kind_of_order_is_decided_in_this_method": true, "net_moment_μB_per_formula_unit": 0.0, "dimensions_of_bonding": 3, "is_polar": false, "nearest_neighbours_Å": {"Mn–O": 1.91, "Ti–O": 1.93, "Li–O": 1.96}, "neighbours": {"Li": "4 O (2 at 1.96 and 2 at 2.05 Å) [LiO₄ tetrahedron]", "Mn": "6 O (2 at 1.91, 2 at 1.98 and 2 at 2.22 Å) [MnO₆ octahedron, uneven bonds, angles 81 to 99°]", "Ti": "6 O (2 at 1.93, 2 at 1.98 and 2 at 2.01 Å) [TiO₆ octahedron, angles 83 to 97°]", "O1": "2 Mn at 1.91 and 2.22 Å, 1 Ti at 1.93 Å and 1 Li at 1.96 Å", "O2": "1 Mn at 1.98 Å, 2 Ti at 1.98 and 2.01 Å and 1 Li at 2.05 Å"}, "shortest_distances_of_other_pairs_Å": {"Mn–Ti": 2.9, "Ti–Ti": 2.98, "Mn–Mn": 3.03, "Li–Mn": 3.41, "Li–Ti": 3.42, "Li–Li": 3.63}, "lowest_mixture_of_other_formulas": [{"formula": "Li2MnTi3O8", "space_group": "P2_13", "share_of_atoms": 0.333, "formation_energy_eV_per_atom": -2.959, "structure_is_from": "the Materials Project"}, {"formula": "Li2MnO3", "space_group": "C2/m", "share_of_atoms": 0.286, "formation_energy_eV_per_atom": -2.198, "structure_is_from": "the Materials Project"}, {"formula": "TiO2", "space_group": "I4_1/amd", "share_of_atoms": 0.214, "formation_energy_eV_per_atom": -3.301, "structure_is_from": "the Materials Project"}, {"formula": "Mn3O4", "space_group": "I4_1/amd", "share_of_atoms": 0.167, "formation_energy_eV_per_atom": -2.061}], "energy_above_that_mixture_meV_per_atom": 27}, "notes_on_the_results": {"notes": ["The crystal's relaxation began in space group Imma with 14 atoms in the primitive cell, and didn't keep that symmetry.", "Through its 4 O, Li shares corners with 6 Mn and 6 Ti. Through its 6 O, Mn shares edges with 2 Mn and 4 Ti, and corners with 6 Li. Through its 6 O, Ti shares edges with 4 Mn and 2 Ti, and corners with 6 Li.", "The TiO₂ in the mixture lies 8 meV per atom below its usual form, which is in space group P4_2/mnm (COD 9001681).", "Another structure of this formula, one from the Materials Project in space group Imma, lies 17 meV per atom above the crystal.", "Against the structure on which the magnetic orders were first compared, the lowest one's relaxation strains the crystal by up to 4.2% and shifts atoms by up to 0.11 Å.", "Occupations of the d shells' natural orbitals, out of 1 for each spin, with U = 1.7 eV on Mn and 1.4 eV on Ti: Mn, majority 1.00 × 2, 0.99, 0.98, 0.46 and minority 0.26, 0.16, 0.09, 0.08, 0.06; Ti, majority 0.31, 0.29, 0.19, 0.17, 0.15 and minority 0.31, 0.29, 0.17, 0.16, 0.14.", "The electrons with a U may settle in several states, and this is the lowest that a search found in this cell. The orbitals with a U have less symmetry than the starting structure, and the atoms were free to follow.", "The band gap is indirect, from a point near k = (0.86, 0.1, −0.57) to the zone-boundary point k = (0.5, 0.5, −0.5). The least direct gap lies at a point near k = (0.67, 0.28, −0.48). Here k is in the reciprocal axes of the conventional cell."]}, "run_times": {"relaxation_and_ground_state": ["The learned potential PET-OMat, first guess at the structure, which DFT may not use (14 atoms): 8 s on 4 vCPUs (AMD EPYC).", "r²SCAN+U single point, 9 runs (14 atoms, spin-polarised): from 11 s (4×4×4 k-mesh) to 24 s (4×4×4 k-mesh, light settings) on 4 vCPUs, summing to 2.7 min.", "r²SCAN+U single point, 25 runs (spin-polarised): from 14 s (28 atoms, 64 k-points, light settings) to 64 s (28 atoms, 180 k-points) on 16 vCPUs (Intel Xeon), summing to 11 min.", "r²SCAN+U search for the lowest filling of the orbitals, 3 runs (spin-polarised, light settings): from 8 s to 49 s (both of those: 14 atoms, 16 k-points) on 4 vCPUs (Intel Xeon), summing to 1.7 min.", "r²SCAN+U relaxation, 10 runs (spin-polarised): from 19 s (14 atoms, 5×5×5 k-mesh, 8 steps) to 1.8 min (28 atoms, 180 k-points, 2 steps) on 16 vCPUs, summing to 9.8 min.", "r²SCAN+U single point with band energies, 3 runs (14 atoms, 252 k-points, spin-polarised): from 42 s (bands at 75 k-points) to 68 s (bands at 232 k-points) on 16 vCPUs (Intel Xeon), summing to 2.6 min.", "Together these used 6.5 vCPU-hours."]}}